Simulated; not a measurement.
{"material": "P6₃/mmc Ti₂AlC(0001) on Pm-3m VTc(110)", "family": "joints between two conductors", "design": {"substrate": "VTc", "film": "Ti2AlC", "fit": 1}, "method": "One abrupt interface between two stoichiometric slabs in vacuum, at 0 K, with the film strained to the substrate. Indices are on the axes of each space group's standard setting. Each crystal was relaxed beforehand in r²SCAN+rVV10 in VASP. The learned potential PET-MAD ranked its faces and endings, and with D3 chose the arrangement, and but for magnetic metals and some other magnets set the film's thinning and inner displacements and each slab's far face, which DFT holds as they are. r²SCAN+rVV10 in our DFT code (PAW, 480 eV, dipole correction) relaxed up to 6 Å on each side of the interface, and the same atoms of each slab alone, for up to three pairs of endings. The values are those of the pair with the highest work of separation less the cost of its two cuts, which is the potential's less what the bare slabs gain in DFT.", "check_against_measurements": {"summary": "The works were compared with published values for 30 pairs. The 6 pairs of solid elements, whose values rest on estimated surface energies, were 0.27 J/m² off (root mean square), but the 24 of a metal on a carbide, nitride or boride, mostly measured as liquid drops and then raised by 28% (the median by which the solid metals' calculated surface energies exceed their liquids' measured surface tensions), were 1.3 J/m² too high on average, and their differences hardly beat predicting none (1.15 against 1.26 J/m²). The work functions of 41 faces, nearly all of elements, were 0.31 eV off, and 0.11 eV too low on average. Works between other compounds, and the distance, are unchecked. About a fifth of the library was added after this comparison: most of its magnets, ordered alloys and semimetals, every crystal of over 24 atoms, and those with Pr, Nd or a noble gas.", "properties": {"work of separation": {"bar": "missed, with an error in a change of 1.18 J/m², against a bar of 0.45 and 1.44 for predicting no change", "least_change_taken_as_resolved": "1.45 J/m²"}, "contact potential": {"bar": "missed, with an error in a change of 0.41 eV, against a bar of 0.30 and 0.82 for predicting no change", "least_change_taken_as_resolved": "0.45 eV"}}}, "warnings": ["Nothing tests how far the two crystals would react in time, or whether this interface could be grown. Other faces, endings or oxygen contents can give very different values."], "substrate": {"formula": "VTc", "space_group": "Pm-3m", "lattice_lengths_A": [3.003, 3.003, 3.003], "face": "(110)", "cells_in_the_ending": 1, "outer_planes_before_relaxing": "VTc, VTc at 2.1 Å", "on_the_relaxed_bare_face": "each element's outermost atom lies at a depth of 0.0 Å for Tc and 0.0 Å for V", "bare_work_function_eV": 4.85}, "film": {"formula": "Ti2AlC", "space_group": "P6_3/mmc", "lattice_lengths_A": [3.052, 3.052, 13.682], "face": "(0001)", "cells_in_the_ending": 1, "outer_planes_before_relaxing": "Ti, C at 1.1 Å, Ti at 2.3 Å", "on_the_relaxed_bare_face": "each element's outermost atom lies at a depth of 0.0 Å for Ti, 1.1 Å for C and 4.6 Å for Al", "note": "The lattice lengths are the unstrained crystal's, and the bare levels the strained film's.", "bare_work_function_eV": 4.81}, "fit": "8 cells of Ti₂AlC(0001) on 5 of VTc(110), with [11-20] along [001], in 63.8 Å² and 124 atoms; the film is strained by +0.4% and −1.6% in the plane and +0.4% along its normal", "values": {"work_of_separation_J_per_m2": 5.31, "shortest_distance_across_A": 2.58, "contact_potential_eV": -0.03}, "standard_errors": {}, "definitions": {"work_of_separation_J_per_m2": "The energy to part the interface into two relaxed slabs, with the film still strained.", "shortest_distance_across_A": "The shortest distance between an atom of the substrate and one of the film.", "contact_potential_eV": "The film's work function less the substrate's, on the bare faces that join."}, "search": ["the learned potential PET-MAD, with D3's dispersion, relaxed 32 placings of 2 pairs of endings, and has a work of separation of 5.78 J/m² for this one", "VTc ends, before relaxing and in one cell of its face, in VTc, VTc at 2.1 Å", "Ti₂AlC ends, before relaxing and in one cell of its face, in Ti, C at 1.1 Å, Ti at 2.3 Å"], "other_endings": ["in the same DFT with Ti₂AlC ending in Al, Ti at 2.3 Å, which ranks 0.97 J/m² behind: contact potential −0.60 eV and work of separation 4.32 J/m², with a bare work function of 4.24 eV for Ti₂AlC and Al–Tc nearest across (its joined cell's furthest atom, of Al, moved 0.52 Å)"], "bonding": "shortest distance across 2.58 Å (Ti–Tc, the film's atom first); contacts within 1.17 times their covalent radii and 0.7 Å of both atoms' shortest: Ti–Tc 22.0 per nm² at 2.58–3.37 Å, Ti–V 22.0 per nm² at 2.65–3.29 Å", "structure": {"cell_A": [[3.003, 0.0, 0.0], [0.0, 21.235, 0.0], [0.0, 0.0, 38.4]], "symbols": "V Tc V Tc V Tc V Tc V Tc V Tc V Tc V Tc V Tc V Tc V Tc V Tc V Tc V Tc V Tc V Tc V Tc V Tc V Tc V Tc V Tc V Tc V Tc V Tc V Tc V Tc V Tc V Tc V Tc V Tc Al Ti C Ti Al Ti C Ti Al Ti C Ti Al Ti C Ti Al Ti C Ti Al Ti C Ti Al Ti C Ti Al Ti C Ti Al Ti C Ti Al Ti C Ti Al Ti C Ti Al Ti C Ti Al Ti C Ti Al Ti C Ti Al Ti C Ti Al Ti C Ti", "substrate_atoms": 60, "positions_from_the_learned_potential_A": [[0.01, 2.12, 7.12], [1.51, 21.23, 7.15], [0.0, 21.23, 9.15], [1.5, 2.12, 9.17], [3.0, 2.12, 11.27], [1.5, 21.23, 11.26], [0.06, 0.0, 13.35], [1.58, 2.12, 13.36], [0.17, 2.13, 15.46], [1.64, 0.02, 15.45], [0.34, 0.04, 17.51], [1.91, 2.12, 17.59], [0.01, 6.37, 7.12], [1.51, 4.24, 7.15], [0.0, 4.24, 9.15], [1.5, 6.37, 9.17], [3.0, 6.37, 11.27], [1.5, 4.25, 11.26], [0.06, 4.25, 13.35], [1.53, 6.37, 13.37], [0.06, 6.36, 15.46], [1.66, 4.23, 15.46], [0.37, 4.2, 17.53], [1.67, 6.36, 17.57], [0.01, 10.62, 7.12], [1.51, 8.49, 7.15], [0.0, 8.49, 9.15], [1.5, 10.61, 9.17], [3.0, 10.62, 11.27], [1.5, 8.49, 11.26], [2.98, 8.5, 13.36], [1.44, 10.62, 13.37], [2.87, 10.63, 15.49], [1.45, 8.49, 15.46], [2.84, 8.5, 17.5], [1.19, 10.6, 17.59], [0.01, 14.86, 7.12], [1.51, 12.74, 7.15], [0.0, 12.74, 9.15], [1.5, 14.86, 9.17], [3.0, 14.86, 11.27], [1.5, 12.74, 11.26], [2.93, 12.74, 13.36], [1.44, 14.86, 13.37], [2.86, 14.86, 15.49], [1.33, 12.74, 15.49], [2.64, 12.74, 17.58], [1.16, 14.88, 17.6], [0.01, 19.11, 7.12], [1.51, 16.98, 7.15], [0.0, 16.99, 9.15], [1.5, 19.11, 9.17], [3.0, 19.11, 11.27], [1.5, 16.99, 11.26], [2.97, 16.98, 13.36], [1.52, 19.11, 13.37], [0.03, 19.12, 15.46], [1.43, 16.99, 15.47], [2.79, 17.0, 17.52], [1.6, 19.14, 17.56], [0.81, 3.89, 31.28], [2.31, 4.79, 29.04], [0.81, 5.67, 27.88], [0.81, 3.91, 26.72], [2.31, 4.8, 24.47], [0.74, 3.91, 22.21], [0.75, 5.68, 21.06], [2.22, 4.78, 19.89], [2.32, 1.24, 31.28], [0.81, 2.13, 29.04], [2.31, 3.02, 27.88], [2.31, 1.25, 26.72], [0.8, 2.14, 24.47], [2.25, 1.24, 22.2], [2.22, 3.02, 21.08], [0.69, 2.14, 19.88], [0.81, 19.82, 31.28], [2.31, 20.71, 29.04], [0.81, 0.37, 27.88], [0.81, 19.83, 26.72], [2.31, 20.72, 24.47], [0.79, 19.83, 22.19], [0.74, 0.36, 21.05], [2.23, 20.71, 19.89], [2.32, 17.17, 31.28], [0.81, 18.06, 29.04], [2.31, 18.95, 27.88], [2.31, 17.18, 26.72], [0.8, 18.07, 24.47], [2.34, 17.17, 22.2], [2.31, 18.93, 21.05], [0.82, 18.03, 19.88], [0.81, 14.51, 31.28], [2.31, 15.41, 29.04], [0.81, 16.29, 27.88], [0.81, 14.52, 26.72], [2.31, 15.42, 24.47], [0.87, 14.52, 22.23], [0.86, 16.27, 21.07], [2.39, 15.36, 19.89], [2.32, 11.86, 31.28], [0.81, 12.75, 29.04], [2.31, 13.64, 27.88], [2.31, 11.87, 26.72], [0.8, 12.76, 24.47], [2.37, 11.87, 22.23], [2.39, 13.63, 21.09], [0.91, 12.76, 19.93], [0.81, 9.2, 31.28], [2.31, 10.1, 29.04], [0.81, 10.98, 27.88], [0.81, 9.22, 26.72], [2.31, 10.11, 24.47], [0.83, 9.21, 22.19], [0.87, 10.99, 21.09], [2.38, 10.15, 19.89], [2.32, 6.55, 31.28], [0.81, 7.44, 29.04], [2.31, 8.33, 27.88], [2.31, 6.56, 26.72], [0.8, 7.45, 24.47], [2.28, 6.57, 22.19], [2.32, 8.34, 21.04], [0.8, 7.44, 19.87]], "relaxed_positions_A": [[0.01, 2.12, 7.12], [1.51, 21.23, 7.15], [0.0, 21.23, 9.15], [1.5, 2.12, 9.17], [3.0, 2.12, 11.27], [1.5, 21.23, 11.26], [0.06, -0.0, 13.38], [1.57, 2.12, 13.38], [0.14, 2.13, 15.48], [1.63, 0.01, 15.49], [0.35, 0.05, 17.57], [1.9, 2.12, 17.64], [0.01, 6.37, 7.12], [1.51, 4.24, 7.15], [0.0, 4.24, 9.15], [1.5, 6.37, 9.17], [3.0, 6.37, 11.27], [1.5, 4.25, 11.26], [0.06, 4.25, 13.38], [1.53, 6.37, 13.39], [0.04, 6.37, 15.51], [1.63, 4.24, 15.49], [0.38, 4.2, 17.59], [1.67, 6.35, 17.63], [0.01, 10.62, 7.12], [1.51, 8.49, 7.15], [0.0, 8.49, 9.15], [1.5, 10.61, 9.17], [3.0, 10.62, 11.27], [1.5, 8.49, 11.26], [2.98, 8.5, 13.39], [1.45, 10.62, 13.39], [2.91, 10.62, 15.52], [1.45, 8.49, 15.5], [2.84, 8.51, 17.56], [1.2, 10.62, 17.63], [0.01, 14.86, 7.12], [1.51, 12.74, 7.15], [0.0, 12.74, 9.15], [1.5, 14.86, 9.17], [3.0, 14.86, 11.27], [1.5, 12.74, 11.26], [2.93, 12.74, 13.39], [1.44, 14.87, 13.39], [2.9, 14.86, 15.52], [1.36, 12.74, 15.51], [2.62, 12.74, 17.64], [1.17, 14.86, 17.64], [0.01, 19.11, 7.12], [1.51, 16.98, 7.15], [0.0, 16.99, 9.15], [1.5, 19.11, 9.17], [3.0, 19.11, 11.27], [1.5, 16.99, 11.26], [2.98, 16.99, 13.39], [1.52, 19.11, 13.39], [0.04, 19.11, 15.51], [1.44, 16.99, 15.5], [2.8, 16.97, 17.58], [1.6, 19.14, 17.63], [0.8, 3.9, 31.37], [2.3, 4.79, 29.13], [0.8, 5.67, 27.96], [0.8, 3.91, 26.81], [2.29, 4.8, 24.56], [0.74, 3.9, 22.27], [0.75, 5.67, 21.13], [2.22, 4.76, 19.93], [2.3, 1.24, 31.37], [0.8, 2.13, 29.13], [2.3, 3.02, 27.96], [2.3, 1.25, 26.81], [0.79, 2.14, 24.56], [2.24, 1.24, 22.27], [2.22, 3.01, 21.15], [0.69, 2.13, 19.93], [0.8, 19.82, 31.37], [2.3, 20.72, 29.13], [0.8, 0.37, 27.96], [0.8, 19.83, 26.81], [2.29, 20.73, 24.56], [0.77, 19.82, 22.26], [0.73, 0.36, 21.12], [2.23, 20.7, 19.93], [2.3, 17.17, 31.37], [0.8, 18.06, 29.13], [2.3, 18.95, 27.96], [2.3, 17.18, 26.81], [0.79, 18.07, 24.56], [2.32, 17.16, 22.26], [2.28, 18.93, 21.12], [0.8, 18.01, 19.92], [0.8, 14.51, 31.37], [2.3, 15.41, 29.13], [0.8, 16.29, 27.96], [0.8, 14.53, 26.81], [2.29, 15.42, 24.56], [0.84, 14.52, 22.3], [0.84, 16.27, 21.14], [2.36, 15.35, 19.94], [2.3, 11.86, 31.37], [0.8, 12.75, 29.13], [2.3, 13.64, 27.96], [2.3, 11.87, 26.81], [0.79, 12.76, 24.56], [2.35, 11.86, 22.3], [2.36, 13.63, 21.17], [0.89, 12.75, 19.98], [0.8, 9.2, 31.37], [2.3, 10.1, 29.13], [0.8, 10.98, 27.96], [0.8, 9.22, 26.81], [2.29, 10.11, 24.56], [0.82, 9.21, 22.26], [0.85, 10.99, 21.17], [2.36, 10.14, 19.94], [2.3, 6.55, 31.37], [0.8, 7.44, 29.13], [2.3, 8.33, 27.96], [2.3, 6.56, 26.81], [0.79, 7.45, 24.56], [2.27, 6.56, 22.26], [2.31, 8.34, 21.11], [0.8, 7.43, 19.91]], "largest_force_eV_per_A": 0.021}, "run_times": ["structure search with the learned potential PET-MAD and D3 (124 atoms): 136 s on 16 vCPUs (AMD EPYC).", "r²SCAN+rVV10 relaxation of a slab in our DFT code, 5 runs (60 to 124 atoms): 106 to 656 s each on 16 vCPUs (Intel Xeon).", "r²SCAN+rVV10 single point of a slab in our DFT code, 5 runs (60 to 124 atoms): 67 to 572 s each on 16 vCPUs (Intel Xeon)."]}